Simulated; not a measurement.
{"formula": "AlAs", "space_group": "F-43m", "property": "relaxed structure and ground state", "method": {"name": "optB88-vdW", "program": "VASP 6.6.1", "in_general": "The crystal is relaxed with density functional theory in VASP, a plane-wave PAW code, using optB88-vdW, a nonlocal van der Waals functional, with spin. DFT starts from a learned potential's guess (PET-MAD or PET-OMat) where that lies near the starting structure, and from the starting structure too where the guess goes far. A few collinear magnetic orders are tried wherever a moment survives, and the relaxation keeps the starting symmetry unless such an order lowers it. All this is at 0 K, for perfectly ordered crystals, without zero-point energy, spin–orbit coupling or a Hubbard U. VASP gives the energies, forces and stresses, and our own optimiser moves the atoms and the cell, with the stress corrected for the finite cutoff."}, "structure": {"cell": {"a": 5.712}, "sites": [["Al", "4a", 0, 0, 0], ["As", "4c", 0.25, 0.25, 0.25]], "relaxed_in": "optB88-vdW", "starting_structure": "a measured one from the Crystallography Open Database", "before_relaxation": {"space_group": "F-43m", "cell": {"a": 5.661}, "sites": [["Al", "4a", 0, 0, 0], ["As", "4c", 0.25, 0.25, 0.25]]}}, "values": {"volume_Å3_per_atom": 23.3, "density_g_per_cm3": 3.63, "formation_energy_eV_per_atom": -0.603, "band_gap_eV": 1.6, "least_direct_gap_eV": 1.84, "magnetic_order": "none"}, "measured": ["Measured at an unlisted temperature: a = 5.661 Å (Leszczynski et al., Crystal Research and Technology 27, 97, 1992; COD 1540257). The relaxed volume is 2.7% larger."], "notes_on_the_results": {"notes": ["Relaxed AlAs: space group F-43m, 2 atoms in the primitive cell, 23.30 Å³ per atom, 3.63 g/cm³", "Neighbours: Al has 4 As at 2.47 Å [AlAs₄ tetrahedron]. As has 4 Al at 2.47 Å.", "Formation energy: −0.603 eV per atom, from fcc Al (space group Fm-3m) and grey As (space group R-3m).", "Magnetism: no moments survive from a start with parallel spins.", "Band gap (optB88-vdW): 1.60 eV, indirect, from Γ to X. The least direct gap is 1.84 eV, at Γ."]}, "run_times": {"this_calculation": ["VASP, optB88-vdW single point, 2 runs (2 atoms): 9 s (432 k-points) and 11 s (5×5×5 k-mesh, spin-polarised, light settings) on 16 vCPUs (AMD EPYC).", "The learned potential PET-OMat, finite-difference Hessian to precondition DFT's relaxation (2 atoms): 10 s on 4 vCPUs (AMD EPYC).", "VASP, optB88-vdW relaxation (2 atoms, 5×5×5 k-mesh, 3 steps): 21 s on 16 vCPUs (AMD EPYC).", "VASP, optB88-vdW single point with band energies (2 atoms, 6×6×6 k-mesh, bands at 85 k-points): 19 s on 16 vCPUs (AMD EPYC).", "Together these used 17 vCPU-minutes."]}}